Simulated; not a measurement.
{"formula": "KCN5O3", "space_group": "P2/c", "property": "Bader charges", "method": {"name": "r²SCAN, with Bader's analysis of the density", "program": "our DFT code", "known_error": "In our tests on over 100 crystals, our DFT code's and VASP's mean charges of an element differed by 0.01 e in the median, and by about 0.3 e at most, in perchlorates, where our DFT code's match a calculation with all the electrons."}, "notes": ["Sites are numbered by element in the order of the structure's list, and are given only where an element's atoms differ by 0.05 e or more.", "A Bader charge is not an oxidation state: in a salt it's usually smaller, and in an alloy it also counts how the atoms share the space.", "Our own script averages the atoms' charges, and gives any maximum of the density on a bond between two like atoms of a non-metal or metalloid to those atoms.", "The remaining notes are on the crystal's structure and ground state.", "The gap in r²SCAN is typically 20 to 30% too narrow, by our tests."], "structure": {"cell": {"a": 10.913, "b": 5.266, "c": 9.219, "beta": 95.5}, "sites": [["K", "2e", 0, 0.0393, 0.25], ["K", "2f", 0.5, 0.3852, 0.25], ["C", "4g", 0.253, 0.3145, 0.4829], ["N", "4g", 0.1777, 0.1403, 0.5307], ["N", "4g", 0.2102, 0.4725, 0.8976], ["N", "4g", 0.2594, 0.0144, 0.1013], ["N", "4g", 0.3718, 0.2724, 0.5189], ["N", "4g", 0.377, 0.0607, 0.5958], ["O", "4g", 0.0984, 0.4473, 0.87], ["O", "4g", 0.2312, 0.2113, 0.1676], ["O", "4g", 0.2876, 0.3276, 0.8552]], "relaxed_in": "r²SCAN", "starting_structure": "a calculated one from the Materials Cloud three-dimensional crystals database, as copied in the data set Massive Atomic Diversity"}, "values": {"mean_charges_e": {"K": 0.9, "C": 1.48, "N": -0.16, "O": -0.53}, "charges_of_unlike_sites_e": {"N1": -0.67, "N2": 0.33, "N3": 0.3, "N4": -0.67, "N5": -0.09, "O1": -0.49, "O2": -0.61, "O3": -0.49}, "mean_basin_volumes_Å3": {"K": 20.7, "C": 5.3, "N": 11.4, "O": 16.0}}, "ground_state": {"method": "r²SCAN", "program": "our DFT code", "energy_above_hull_meV_per_atom": 656, "magnetic_order": "none"}, "run_times": {"this_property": ["Our DFT code, r²SCAN single point with Bader charges (40 atoms, 72 k-points): 26 s on 16 vCPUs (Intel Xeon)."]}}